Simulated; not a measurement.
{"formula": "K2AlH4F", "space_group": "P4/mmm", "property": "band gap", "method": {"name": "HSE06, without phonons or spin–orbit coupling, but for the values that name the coupling", "program": "dft", "known_error": "In our tests on 150 semiconductors to which it gave 1 to 4 eV, HSE06 missed the measured gap by 0.3 eV on average, and was up to about 1 eV too narrow in ionic ones."}, "structure": {"cell": {"a": 5.795, "c": 3.79}, "sites": [["K", "2e", 0, 0.5, 0.5], ["Al", "1a", 0, 0, 0], ["H", "4j", 0.211, 0.211, 0], ["F", "1b", 0, 0, 0.5]], "relaxed_in": "r²SCAN", "starting_structure": "a calculated one, made by putting other elements into a structure from the Materials Project or the Crystallography Open Database and relaxing it with the learned potential PET-OMat"}, "values": {"band_gap_eV": 3.09, "gap_type": "indirect", "valence_top_at": "Z", "conduction_bottom_at": "Γ", "least_direct_gap_eV": 3.72, "least_direct_gap_at": "Γ", "band_gap_with_spin_orbit_eV": 3.09}, "ground_state": {"method": "r²SCAN", "program": "dft", "energy_above_hull_meV_per_atom": 38, "band_gap_eV": 2.51, "magnetic_order": "none"}, "notes_on_the_results": {"notes": ["Spin–orbit coupling doesn't change the gap in r²SCAN on this structure, and so is taken not to change HSE06's."]}, "run_times": {"this_property": ["HSE06 single point (8 atoms, 64 k-points): 4 s on 16 vCPUs (AMD EPYC).", "r²SCAN+SOC single point with band energies (8 atoms, 72 k-points, with a search for the band edges over many further k-points): 4 s on 16 vCPUs (Intel Xeon).", "Together these used 2.1 vCPU-minutes.", "Of these, the runs added for a study of the band edges with spin–orbit coupling (methods run: r²SCAN+SOC) used 64 vCPU-seconds.", "A calculation may also rest on runs that weren't added for it."]}}